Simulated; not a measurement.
{"formula": "KNdPdO3", "space_group": "C2/m", "property": "Seebeck coefficient against doping and temperature", "of": {"carriers": "holes"}, "method": {"name": "Boltzmann equation at a constant relaxation time, on HSE06's bands without spin–orbit coupling, as our own script fitted them to its levels and r²SCAN's", "program": "Our DFT code and BoltzTraP2 26.3.1", "known_error": "In our tests on 16 doped crystals with gaps under 1 eV in r²SCAN, it missed 66 measured coefficients by 20 μV/K in the median, and nine in ten by under 70. Those tests were with spin–orbit coupling."}, "notes": ["BoltzTraP2 interpolated the bands from 648 k-points that symmetry leaves distinct, and misses further points near the edges by about 1 meV.", "Each mass is that of one parabolic band with as many holes and the same conductivity or Seebeck coefficient.", "While one sign of carrier conducts, the coefficient depends on how the relaxation time changes with energy, and not on its length. The second set of values has scattering in proportion to the density of states, which in doped crystals missed measurements by more, nearly always falling short, and sometimes had the wrong sign.", "Doping only moves the Fermi level in the static crystal's bands, which is crude at 10²¹ per cm³. Phonon drag and polarons are left out, and whether the crystal can be so doped or so heated isn't calculated.", "The remaining notes are on the crystal's structure and ground state.", "Nd is calculated as trivalent, with its 4f electrons held in the core, so their moment and levels are left out. Its PAW file is pslibrary's, regenerated with an added f projector that was set by agreement with VASP."], "caution": "Some of these results are doubtful; see the notes after them.", "structure": {"cell": {"a": 13.262, "b": 3.95, "c": 7.407, "beta": 105.07}, "sites": [["K", "4i", 0.1428, 0, 0.0648], ["Nd", "4i", 0.1495, 0, 0.5794], ["Pd", "4i", 0.4937, 0, 0.7268], ["O", "4i", 0.0063, 0, 0.3051], ["O", "4i", 0.3322, 0, 0.6346], ["O", "4i", 0.348, 0, 0.2188]], "relaxed_in": "r²SCAN", "starting_structure": "a measured one from the Crystallography Open Database"}, "values": {"net_doping_per_cm3": [1e+18, 1e+19, 1e+20, 1e+21], "seebeck_coefficient_microvolt_per_K": {"300 K": [726, 527, 329, 133], "600 K": [780, 582, 384, 185], "900 K": [814, 616, 418, 220]}, "seebeck_coefficient_with_scattering_by_density_of_states_microvolt_per_K": {"300 K": [716, 517, 318, 126], "600 K": [776, 578, 380, 183], "900 K": [804, 606, 407, 208]}, "seebeck_coefficient_by_axis_microvolt_per_K": {"best conducting": {"300 K": [726, 527, 328, 133], "600 K": [779, 581, 382, 184], "900 K": [812, 613, 415, 216]}, "second": {"300 K": [745, 547, 349, 146], "600 K": [808, 610, 412, 218], "900 K": [880, 682, 485, 293]}, "third": {"300 K": [687, 489, 293, 130], "600 K": [842, 646, 450, 276], "900 K": [933, 735, 538, 346]}}, "conductivity_over_relaxation_time_1e18_per_ohm_m_s": {"300 K": [0.012, 0.12, 1.2, 11], "600 K": [0.0099, 0.099, 0.99, 9.2], "900 K": [0.0084, 0.084, 0.83, 7.9]}, "conductivity_over_relaxation_time_by_axis_1e18_per_ohm_m_s": {"best conducting": {"300 K": [0.035, 0.35, 3.5, 32], "600 K": [0.029, 0.29, 2.9, 27], "900 K": [0.024, 0.24, 2.4, 23]}, "second": {"300 K": [0.00087, 0.0087, 0.087, 0.9], "600 K": [0.00082, 0.0083, 0.082, 0.81], "900 K": [0.00086, 0.0086, 0.087, 0.87]}, "third": {"300 K": [0.00011, 0.0011, 0.011, 0.076], "600 K": [9.5e-05, 0.00095, 0.0095, 0.094], "900 K": [0.00013, 0.0013, 0.013, 0.13]}}, "fermi_level_below_the_valence_band_top_eV": {"300 K": [-0.17, -0.11, -0.05, 0.03], "600 K": [-0.38, -0.26, -0.14, 0.0], "900 K": [-0.6, -0.42, -0.24, -0.05]}, "conductivity_mass_in_electron_masses": {"300 K": [2.3, 2.3, 2.3, 2.6], "600 K": [2.8, 2.8, 2.9, 3.0], "900 K": [3.4, 3.4, 3.4, 3.6]}, "seebeck_mass_in_electron_masses": {"300 K": [6.1, 6.0, 6.0, 5.2], "600 K": [4.6, 4.6, 4.6, 4.2], "900 K": [4.0, 4.0, 4.0, 3.8]}, "highest_power_factor_over_relaxation_time_1e10_W_per_m_K2_s": {"300 K": 21, "600 K": 32, "900 K": 38}, "doping_at_that_power_factor_per_cm3": {"300 K": 6e+20, "600 K": 1e+21, "900 K": 1e+21}, "seebeck_coefficient_at_that_power_factor_microvolt_per_K": {"300 K": 181, "600 K": 185, "900 K": 220}, "gap_of_these_bands_eV": 2.35}, "ground_state": {"method": "r²SCAN", "program": "our DFT code", "energy_above_hull_meV_per_atom": 0, "magnetic_order_without_4f_moments": "none"}, "notes_on_the_results": {"notes": ["The bands are r²SCAN's, corrected by a fit to HSE06's own levels at 81 k-points. Near the edges the fit misses a point that is left out of it by about 8 meV, on average.", "The bands have a gap of 2.35 eV, against a gap of 0.88 eV in r²SCAN. The 4f electrons of Nd are held in the core. That leaves out their moments, which would scatter the carriers, and their levels, which may lie in the gap and trap them.", "Within 0.3 eV of their top, the valence bands have maxima at the zone-boundary point k = (0.5, 0.5, 0) (one valley), at the zone-boundary point k = (0.5, 0.5, 0) (one valley, 0.04 eV lower) and at the zone-boundary point k = (0.5, 0.5, −0.5) (one valley, 0.30 eV lower). Here k is in the reciprocal axes of the conventional cell. Valleys with a barrier of under 15 meV between them count as one.", "These bands leave out spin–orbit coupling, which our DFT code can't give with the PAW files that we made to hold 4f in the core. It would change the coefficient wherever it splits or moves a band's edge. In VASP's r²SCAN, the bands have a gap of 0.87 eV with it, and a gap of 0.87 eV without.", "The values without an axis are for grains of all orientations side by side. In so low a symmetry the axes are the conductivity's principal ones, which are found anew at each doping and temperature. It can conduct under 5% as well along the second and along the third as it does at best, so the coefficient there is of little use.", "The highest power factor is sought among the dopings of 10¹⁷ to 10²¹ per cm³ that give the coefficient the carriers' own sign, and leave the Fermi level within 0.5 eV of the gap. At 600 and 900 K it is still rising at one of those limits.", "The remaining notes are on the crystal's structure and ground state.", "In our tests on compounds of Rh, Ir, Pd, Pt or Au with oxygen or a halogen, so narrow a gap in r²SCAN was typically 45 to 65% narrower than HSE06's, which may itself be too wide."]}, "run_times": {"this_property": ["Our DFT code, r²SCAN single point with band energies, 6 runs (12 atoms, 120 k-points): from 4 s (bands at 64 k-points) to 16 s (bands at 128 k-points) on 16 vCPUs, summing to 63 s.", "Our DFT code, r²SCAN single point with band energies, 4 runs (12 atoms, 120 k-points): from 20 s (bands at 26 k-points) to 26 s (bands at 55 k-points) on 4 vCPUs (Intel Xeon), summing to 94 s.", "Gaussian-process model of a hybrid's correction to the bands, 4 runs: 3 to 4 s each on 4 vCPUs (AMD EPYC), summing to 14 s.", "Our DFT code, HSE06 single point with band energies, 3 runs (12 atoms, 36 k-points, light settings): from 80 s (bands at 20 k-points) to 2.4 min (bands at 28 k-points) on 16 vCPUs, summing to 6.1 min.", "BoltzTraP2, band interpolation and Boltzmann transport (12 atoms, 9 bands, 648 irreducible k-points): 31 s on 4 vCPUs (AMD EPYC).", "BoltzTraP2, band interpolation and search for valleys (12 atoms, 9 bands, 648 irreducible k-points): 30 s on 4 vCPUs (AMD EPYC).", "Together these used 2.1 vCPU-hours."]}}